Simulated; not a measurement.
{"material": "amorphous SiO₂/largely crystalline HfO₂ with an oxide layer of 50% P and 50% W", "family": "dipole layers between amorphous silica and largely crystalline hafnia", "design": {"dopant": "W", "codopant": "P", "share": 50}, "added_cations_1e14_per_cm2": {"P": 3.63, "W": 3.63}, "method": "Learned potentials made this structure. NEP89 quenched the two films, and PET-MAD relaxed them, and then, with every mass set to 25 u, melted the middle of the stack at 5000 K, held it at 3200 K for 4.5 ps, cooled it to 1400 K in 9 ps and then to 100 K, and relaxed it. r²SCAN at 500 eV (PAW, Γ point, dipole correction) then relaxed it for up to 12 steps, towards 0.12 eV/Å. Atoms tagged 0 stayed where the potentials put them, and those tagged 2 moved as one body. The undoped stacks' and crystalline oxides' values were calculated beforehand in the DFT code, with the same PAW files. A threshold shift is the vacuum step of a blank, which is the same stack with a layer of HfO₂, less this stack's. In trials with P alone, no chain of bonds joined the silica to the hafnia in 3 of 16 cells. The shift of such a cell is that of two separate faces with the oxide between them, and not of a bonded gate stack.", "check_against_measurements": "This method missed its check: for six elements, differences between mean shifts were 0.32 V off, where 0.25 was allowed and predicting no change gives 0.44. That supports a large change's direction, and not its size. The other quantities are unchecked. No measured shift was compared for P. No measured shift was compared for W.", "limits": "There is no silicon channel, gate metal or fixed charge, and the layer was put at the interface by hand. The potentials have no explicit long-range electrostatics. PET-MAD's energies favour large dipoles more than r²SCAN's do, so it probably exaggerates differences between layers. The slab's free faces can set its gap. The melt's height is fixed by an assumed volume for each oxide, which the added thickness mostly repeats.", "note": "This is one small glass. Its step scatters from glass to glass by 0.6 to 1.2 V, depending on the layer, so only the mean of many is a prediction. A state's shares are as the DFT code divides it among the atoms, and another division would give other shares.", "zero_of_the_shifts": "The blank only adds HfO₂ to HfO₂, which should shift nothing, yet its vacuum step lies 0.26 ± 0.05 V from that of the stack with no layer, for an unknown cause. So the zero of these shifts is unsure by about that much, and those from the blank were mostly more negative than the measured ones.", "threshold_shift_of_all_cells_V": {"mean": -0.335, "standard_error": 0.097, "cells": 124, "mean_from_the_stack_with_no_layer": -0.058}, "r2SCAN": {"vacuum_step_hafnia_less_silica_eV": 0.264, "slab_gap_eV": 2.199, "highest_filled_state_shares": {"Si": 0.0, "O": 0.95, "Hf": 0.05, "P": 0.0, "W": 0.0}, "lowest_empty_state_shares": {"Si": 0.02, "O": 0.4, "Hf": 0.02, "P": 0.0, "W": 0.56}, "threshold_shift_V": -1.53, "largest_force_left_eV_per_angstrom": 0.082, "dopants": {"P": {"effective_coordination_number": 3.93, "oxygen_bond_angstrom": 1.536, "share_of_its_oxygens_on_Si": 0.12, "share_of_its_oxygens_on_Hf": 0.62}, "W": {"effective_coordination_number": 3.87, "oxygen_bond_angstrom": 1.792, "share_of_its_oxygens_on_Si": 0.25, "share_of_its_oxygens_on_Hf": 0.25}}, "Si_O_Si_bridges": 45, "oxygens_on_one_Si": 6, "O_O_bonds": 0}, "structure_from_the_learned_potentials": {"cell_angstrom": [10.5, 10.5, 31.0], "elements": "Si O Si O O O O O O Si O O Si O O O Si O O O Si O O O Si O O O O O Si O Si Si Si Si Si Si O O O O O Si Si O O O Si O O Si O Si Si O O Si O Si O O O O Si O O O O O Si O O O O Hf O O O O Hf O O Hf O Hf Hf O O O O O Hf O Hf O Hf O Hf Hf Hf O Hf O Hf O Hf O Hf O O Hf O O Hf O Hf O O O O O O Hf Hf Hf Hf O O O O Hf O O O O O O O O O Hf O O P W O O O O O O O O O W O O O O P O W O W O O O P O O P O O", "tags": "110101100111101110000000111110101111000111001001001010011001101110010001122221121222121211112112111212122211222112112211121112211222222211112212111111111111111111111111111111", "positions_angstrom": [[8.238, 3.075, 12.033], [3.846, 9.659, 17.395], [9.562, 9.841, 6.736], [9.382, 10.167, 12.133], [8.583, 8.67, 6.128], [9.432, 2.214, 12.626], [1.239, 1.157, 12.133], [3.155, 3.699, 8.291], [9.185, 4.072, 6.031], [4.328, 3.942, 10.872], [4.828, 9.267, 9.83], [2.792, 0.496, 10.103], [8.036, 7.9, 9.822], [2.905, 9.26, 8.024], [3.153, 9.709, 13.147], [5.416, 3.364, 9.827], [3.23, 9.498, 9.62], [1.441, 1.63, 7.727], [7.373, 2.01, 6.211], [2.531, 6.176, 7.741], [7.741, 3.559, 6.662], [5.068, 5.57, 8.021], [2.299, 7.861, 5.8], [6.284, 1.317, 8.482], [10.282, 0.866, 12.786], [1.316, 2.739, 10.009], [7.911, 6.37, 10.365], [5.122, 4.678, 12.045], [5.528, 10.033, 12.296], [8.574, 0.166, 7.753], [5.607, 8.867, 11.195], [7.752, 3.458, 8.318], [2.381, 8.494, 12.394], [6.766, 2.643, 9.333], [5.432, 6.114, 12.689], [4.634, 10.242, 13.625], [7.122, 0.737, 7.226], [2.515, 6.272, 6.124], [0.587, 4.054, 7.747], [4.58, 5.994, 14.072], [4.928, 1.277, 14.082], [3.538, 5.225, 10.191], [2.121, 0.061, 5.823], [1.067, 1.28, 6.158], [8.267, 6.096, 11.938], [4.037, 5.784, 5.647], [10.129, 0.573, 5.824], [2.657, 8.452, 10.775], [3.575, 5.255, 8.575], [0.416, 9.106, 7.248], [7.011, 3.055, 13.152], [7.108, 8.424, 6.827], [8.812, 4.578, 11.955], [5.492, 5.781, 6.46], [1.964, 9.177, 6.698], [9.559, 8.433, 10.147], [5.038, 7.459, 11.849], [1.657, 3.068, 8.463], [7.347, 8.009, 8.386], [2.192, 1.745, 10.957], [7.161, 8.784, 10.85], [6.373, 9.893, 6.668], [0.81, 8.714, 12.415], [3.412, 2.725, 11.449], [9.847, 8.642, 11.765], [0.985, 2.749, 5.449], [1.237, 5.369, 5.575], [7.662, 2.426, 10.677], [6.233, 7.219, 6.194], [6.572, 4.59, 6.134], [0.334, 4.105, 6.146], [9.25, 7.28, 12.43], [9.015, 0.07, 17.169], [2.382, 8.192, 23.731], [0.619, 3.258, 25.546], [4.131, 7.078, 24.017], [5.876, 5.672, 23.532], [0.059, 4.221, 21.358], [4.507, 9.587, 21.512], [7.635, 0.452, 25.483], [4.942, 8.091, 20.402], [4.127, 3.262, 25.544], [0.625, 0.449, 25.488], [4.124, 1.827, 24.019], [7.87, 4.293, 21.256], [0.631, 7.075, 24.024], [9.161, 2.653, 20.87], [7.623, 3.261, 25.542], [8.972, 3.031, 18.937], [4.331, 4.206, 21.143], [2.848, 3.142, 17.604], [7.672, 9.669, 21.93], [9.373, 4.411, 25.119], [6.605, 9.315, 17.198], [6.043, 5.204, 21.582], [2.369, 0.415, 23.534], [9.558, 10.024, 21.602], [2.271, 2.817, 20.534], [8.741, 3.926, 17.282], [2.373, 4.41, 25.119], [8.23, 9.492, 18.841], [5.875, 2.943, 23.724], [9.248, 5.9, 21.329], [4.123, 5.702, 25.485], [0.621, 1.825, 24.017], [4.137, 8.51, 25.546], [1.159, 7.884, 20.04], [0.467, 6.923, 21.85], [5.876, 4.412, 25.113], [7.63, 8.511, 25.544], [5.881, 8.195, 23.722], [2.311, 0.809, 21.377], [7.664, 1.8, 21.938], [9.374, 5.671, 23.538], [4.156, 2.791, 19.644], [8.872, 8.72, 15.041], [9.384, 9.663, 25.115], [9.384, 8.193, 23.73], [3.14, 0.565, 19.411], [9.027, 0.568, 19.988], [6.442, 9.326, 19.75], [0.636, 8.508, 25.551], [4.124, 1.592, 21.922], [6.1, 0.372, 21.374], [2.096, 4.68, 21.433], [7.626, 1.827, 24.013], [5.884, 9.66, 25.114], [7.541, 6.757, 21.941], [4.545, 6.804, 21.845], [5.878, 0.418, 23.532], [7.622, 5.704, 25.491], [7.631, 7.078, 24.018], [4.127, 0.452, 25.487], [2.372, 2.939, 23.734], [9.379, 0.418, 23.527], [2.367, 5.667, 23.536], [0.566, 7.159, 18.192], [4.857, 4.415, 18.52], [1.221, 9.569, 21.245], [7.032, 5.106, 17.606], [0.625, 5.7, 25.496], [2.382, 9.66, 25.119], [9.545, 8.475, 20.164], [9.373, 2.945, 23.726], [5.801, 5.587, 18.348], [1.98, 3.607, 16.145], [3.18, 8.486, 19.473], [10.305, 0.584, 14.411], [2.287, 2.379, 15.014], [6.407, 7.215, 15.586], [5.099, 6.876, 17.799], [7.74, 2.791, 15.902], [0.232, 3.445, 16.509], [2.173, 6.057, 20.153], [9.266, 5.837, 19.271], [5.398, 8.313, 16.387], [7.006, 6.163, 12.942], [2.404, 5.273, 15.126], [1.382, 9.602, 18.397], [6.156, 6.175, 19.761], [2.869, 9.778, 18.534], [7.316, 0.553, 14.784], [8.876, 10.372, 15.405], [5.746, 1.718, 19.84], [6.356, 2.39, 14.722], [3.464, 7.468, 15.726], [2.536, 7.114, 13.341], [0.353, 1.493, 21.838], [3.223, 6.497, 14.623], [5.251, 3.507, 15.376], [5.076, 9.364, 14.874], [9.644, 6.674, 18.009], [8.627, 7.792, 17.818], [9.562, 5.718, 16.817]]}, "structure_after_r2SCAN": {"cell_angstrom": [10.5, 10.5, 31.0], "elements": "Si O Si O O O O O O Si O O Si O O O Si O O O Si O O O Si O O O O O Si O Si Si Si Si Si Si O O O O O Si Si O O O Si O O Si O Si Si O O Si O Si O O O O Si O O O O O Si O O O O Hf O O O O Hf O O Hf O Hf Hf O O O O O Hf O Hf O Hf O Hf Hf Hf O Hf O Hf O Hf O Hf O O Hf O O Hf O Hf O O O O O O Hf Hf Hf Hf O O O O Hf O O O O O O O O O Hf O O P W O O O O O O O O O W O O O O P O W O W O O O P O O P O O", "tags": "110101100111101110000000111110101111000111001001001010011001101110010001122221121222121211112112111212122211222112112211121112211222222211112212111111111111111111111111111111", "positions_angstrom": [[8.284, 3.145, 11.989], [3.969, 9.857, 17.228], [9.562, 9.841, 6.736], [9.388, 10.247, 12.073], [8.583, 8.67, 6.128], [9.506, 2.305, 12.546], [1.27, 1.168, 12.082], [3.155, 3.699, 8.291], [9.185, 4.072, 6.031], [4.352, 3.986, 10.885], [4.855, 9.283, 9.755], [2.852, 0.562, 10.057], [8.039, 7.962, 9.824], [2.905, 9.26, 8.024], [3.141, 9.854, 13.095], [5.432, 3.386, 9.836], [3.261, 9.549, 9.601], [1.441, 1.63, 7.727], [7.373, 2.01, 6.211], [2.531, 6.176, 7.741], [7.741, 3.559, 6.662], [5.068, 5.57, 8.021], [2.299, 7.861, 5.8], [6.284, 1.317, 8.482], [10.306, 0.933, 12.736], [1.324, 2.764, 10.005], [7.869, 6.448, 10.38], [5.139, 4.768, 12.025], [5.479, 10.177, 12.17], [8.574, 0.166, 7.753], [5.63, 8.956, 11.145], [7.752, 3.458, 8.318], [2.386, 8.618, 12.375], [6.77, 2.644, 9.341], [5.47, 6.2, 12.677], [4.637, 10.387, 13.538], [7.122, 0.737, 7.226], [2.515, 6.272, 6.124], [0.587, 4.054, 7.747], [4.592, 6.112, 14.036], [4.931, 1.411, 13.996], [3.535, 5.242, 10.182], [2.121, 0.061, 5.823], [1.067, 1.28, 6.158], [8.285, 6.156, 11.934], [4.037, 5.784, 5.647], [10.129, 0.573, 5.824], [2.679, 8.534, 10.76], [3.575, 5.255, 8.575], [0.416, 9.106, 7.248], [7.056, 3.163, 13.08], [7.108, 8.424, 6.827], [8.854, 4.65, 11.885], [5.492, 5.781, 6.46], [1.964, 9.177, 6.698], [9.57, 8.478, 10.114], [5.113, 7.541, 11.816], [1.657, 3.068, 8.463], [7.347, 8.009, 8.386], [2.231, 1.782, 10.942], [7.19, 8.908, 10.812], [6.373, 9.893, 6.668], [0.813, 8.803, 12.37], [3.431, 2.771, 11.447], [9.851, 8.716, 11.733], [0.985, 2.749, 5.449], [1.237, 5.369, 5.575], [7.701, 2.449, 10.653], [6.233, 7.219, 6.194], [6.572, 4.59, 6.134], [0.334, 4.105, 6.146], [9.262, 7.353, 12.401], [9.108, 0.221, 17.064], [2.5, 8.389, 23.549], [0.737, 3.455, 25.364], [4.249, 7.275, 23.835], [5.995, 5.868, 23.35], [0.173, 4.418, 21.174], [4.616, 9.777, 21.348], [7.753, 0.648, 25.301], [5.031, 8.282, 20.251], [4.245, 3.459, 25.362], [0.744, 0.646, 25.306], [4.243, 2.024, 23.837], [7.991, 4.482, 21.092], [0.749, 7.272, 23.842], [9.277, 2.847, 20.703], [7.741, 3.458, 25.36], [9.046, 3.226, 18.773], [4.436, 4.409, 20.999], [2.853, 3.294, 17.427], [7.791, 9.85, 21.718], [9.491, 4.608, 24.937], [6.7, 9.516, 17.004], [6.162, 5.377, 21.427], [2.487, 0.612, 23.352], [9.676, 10.227, 21.442], [2.367, 3.017, 20.377], [8.783, 4.127, 17.144], [2.491, 4.607, 24.937], [8.327, 9.661, 18.732], [5.993, 3.14, 23.542], [9.359, 6.092, 21.157], [4.242, 5.899, 25.303], [0.739, 2.022, 23.835], [4.255, 8.707, 25.364], [1.271, 8.073, 19.844], [0.593, 7.11, 21.658], [5.994, 4.609, 24.931], [7.749, 8.708, 25.362], [6.0, 8.392, 23.54], [2.41, 1.004, 21.203], [7.791, 1.976, 21.761], [9.492, 5.868, 23.356], [4.265, 2.964, 19.544], [8.892, 8.83, 14.94], [9.502, 9.86, 24.933], [9.502, 8.39, 23.548], [3.256, 0.758, 19.238], [9.144, 0.751, 19.816], [6.515, 9.517, 19.569], [0.754, 8.705, 25.369], [4.244, 1.796, 21.702], [6.218, 0.561, 21.189], [2.2, 4.901, 21.254], [7.744, 2.024, 23.831], [6.002, 9.857, 24.932], [7.649, 6.946, 21.753], [4.642, 6.989, 21.678], [5.996, 0.615, 23.35], [7.74, 5.9, 25.309], [7.749, 7.275, 23.836], [4.246, 0.648, 25.305], [2.49, 3.136, 23.552], [9.498, 0.615, 23.345], [2.485, 5.864, 23.354], [0.63, 7.362, 17.999], [4.88, 4.614, 18.365], [1.338, 9.764, 21.046], [7.056, 5.29, 17.428], [0.743, 5.897, 25.314], [2.5, 9.857, 24.937], [9.659, 8.654, 20.009], [9.491, 3.142, 23.544], [5.845, 5.768, 18.205], [1.963, 3.733, 15.988], [3.284, 8.688, 19.296], [10.326, 0.675, 14.35], [2.282, 2.526, 14.832], [6.479, 7.346, 15.48], [5.157, 7.083, 17.689], [7.756, 2.928, 15.818], [0.212, 3.576, 16.342], [2.284, 6.253, 19.942], [9.351, 5.995, 19.076], [5.485, 8.47, 16.266], [7.041, 6.199, 12.954], [2.409, 5.429, 15.054], [1.503, 9.809, 18.186], [6.254, 6.334, 19.602], [2.982, 9.977, 18.359], [7.338, 0.684, 14.674], [8.879, 10.478, 15.322], [5.884, 1.924, 19.659], [6.383, 2.51, 14.652], [3.493, 7.624, 15.664], [2.568, 7.241, 13.289], [0.46, 1.683, 21.66], [3.244, 6.643, 14.582], [5.274, 3.645, 15.265], [5.126, 9.448, 14.712], [9.715, 6.855, 17.827], [8.685, 7.968, 17.671], [9.622, 5.912, 16.625]]}, "run_times": ["melt and quench of 2 cells with the learned potential PET-MAD, 64 runs (174 atoms): 2,220 to 6,675 s each on 4 vCPUs (AMD EPYC, Intel Xeon).", "r²SCAN relaxation, 128 runs (174 atoms): 137 to 687 s each on 16 vCPUs (AMD EPYC, Intel Xeon).", "HSE06 single point, 4 runs (174 atoms): 412 to 804 s each on 16 vCPUs (AMD EPYC, Intel Xeon)."]}